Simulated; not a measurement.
{"material": "amorphous Ge₂₂Se₄₀Te₃₈", "family": "selector and phase-change alloys", "design": {"base": "Ge", "second": "Te", "second_percent": 38, "third": "Se", "third_percent": 40, "fourth": null, "fourth_percent": 0}, "nominal_atomic_percent": {"Ge": 22.0, "Se": 40.0, "Te": 38.0}, "method": "One cell of this glass, which learned potentials quenched from the melt and DFT then relaxed. One cell's values scatter about the glass's. The melts were cooled under a load, which was chosen to bring six trial glasses near their measured densities. So fast a quench leaves more disorder than a real glass has, and the composition may really crystallise or unmix. VASP then calculated the cells in r²SCAN+rVV10 at one k-point, without spin. A cell counts as relaxed if no force is over 0.15 eV/Å. A learned potential proposes how the ions follow a strain or a field, and directions in which it slides are pinned. That can leave one cell's modulus a fifth too high. The moduli are Voigt's averages, an upper bound. Neighbours are counted within 0.4 Å of the sum of their covalent radii but not across four-membered rings, and their means are over the atoms. The mean bond length averages each kind of bond's median. The formation energy is from the elements' crystals and molecules, whose runs had their own cutoff and k-meshes, with no correction. The electrons' responses are plain r²SCAN's. The spectrum is of independent electrons on a finer mesh, with the empty bands raised by HSE06's shift. Tauc's line is fitted where α is 100,000 to 400,000 per cm. The index is at 1550 nm, from that spectrum alone. The index leaves out the defects' absorption, below the Tauc gap or under 0.25 eV in r²SCAN. A nearly gapless cell's index can be a fifth from the others'.", "check_against_measurements": {"summary": "Against measurements on chalcogenide films and glasses, this method's mean error, and its root-mean-square error in a change, were: density 3% low and 4% (32 cases, and 1 with no value); Young's modulus 14% low and 20% (32 cases); index 7% high and 11% (18 cases); dielectric constant κ 4% high and 24% (8 cases, and 2 with no value); Tauc gap 22% low and 29% (27 cases). Over amorphous materials of all sorts, they were 1% high and 2% for 50 bond lengths, and 1% high and 13% for 53 coordination numbers. Between like materials the Tauc gap did no better than predicting no change. There were too few cases to judge dielectric constant κ. No formation energy or thermal conductivity was compared.", "properties": {"density": {"bar": "met", "least_change_taken_as_resolved": "10%"}, "Young's modulus": {"bar": "missed, with an error in a change of 20%, against a bar of 13% and 44% for predicting no change", "least_change_taken_as_resolved": "22%"}, "refractive index": {"bar": "missed, with an error in a change of 11%, against a bar of 3.5% and 22% for predicting no change", "least_change_taken_as_resolved": "13%"}, "mean bond length": {"bar": "missed, with an error in a change of 2.7% among films, against a bar of 2% and 22% for predicting no change", "least_change_taken_as_resolved": "4%"}, "mean coordination number": {"bar": "missed, with an error in a change of 13% (15% among films), against a bar of 10% and 69% for predicting no change", "least_change_taken_as_resolved": "17%"}}, "failed": {"Tauc gap, between like materials": "an error in a change of 29%, against a bar of 9% and 24% for predicting no change"}}, "atoms_in_the_cell": {"Ge": 22, "Se": 40, "Te": 38}, "density_g_per_cm3": 4.803, "youngs_modulus_gpa": 17.037, "mean_coordination": 2.52, "mean_bond_length_angstrom": 2.527, "formation_energy_ev_per_atom": -0.065, "static_dielectric_constant": 14.208, "refractive_index": 3.204, "tauc_gap_ev": 0.843, "bulk_modulus_gpa": 13.019, "shear_modulus_gpa": 6.645, "electronic_dielectric_constant": 9.508, "hse06_gap_between_levels_at_gamma_ev": 1.056, "failures": [], "structure_from_the_learned_potential": {"cubic_cell_side_angstrom": 14.888, "positions_angstrom": {"Ge": [[9.01, 7.309, 7.724], [1.906, 9.38, 1.882], [4.763, 9.693, 12.223], [0.054, 4.576, 6.009], [8.163, 10.713, 11.706], [10.137, 12.054, 14.123], [9.84, 4.53, 14.387], [0.528, 12.074, 8.08], [6.452, 8.732, 3.432], [5.466, 0.721, 10.364], [2.383, 2.764, 5.083], [9.352, 7.035, 11.54], [11.73, 11.179, 4.002], [1.166, 0.692, 14.674], [11.997, 5.157, 8.141], [0.466, 6.509, 9.007], [2.307, 9.492, 9.546], [2.165, 12.381, 1.136], [5.18, 8.151, 0.115], [13.257, 9.074, 2.337], [13.299, 6.062, 0.11], [8.33, 11.771, 2.298]], "Se": [[12.629, 12.415, 5.843], [14.675, 12.412, 10.314], [3.851, 7.762, 9.017], [3.378, 7.556, 1.584], [6.959, 7.369, 1.499], [7.664, 7.241, 9.645], [2.553, 10.39, 11.722], [4.688, 3.296, 5.289], [0.62, 14.331, 7.268], [0.438, 14.005, 1.46], [11.229, 13.852, 0.236], [8.424, 8.81, 13.018], [4.329, 2.612, 9.471], [14.875, 8.782, 9.62], [9.594, 12.204, 4.264], [6.154, 11.034, 2.936], [0.729, 6.741, 6.674], [8.152, 12.71, 13.033], [1.048, 4.331, 3.844], [2.618, 0.567, 4.157], [8.686, 8.429, 4.196], [11.372, 7.423, 8.181], [6.092, 10.758, 10.549], [13.15, 11.431, 2.11], [0.774, 5.922, 14.632], [9.537, 10.376, 0.86], [5.248, 10.443, 14.452], [11.873, 8.811, 4.266], [12.57, 8.335, 0.204], [3.864, 13.926, 9.805], [2.684, 11.1, 7.857], [2.644, 11.232, 3.182], [13.794, 4.856, 9.627], [7.654, 13.887, 1.412], [12.567, 4.32, 5.972], [0.353, 8.06, 3.09], [2.801, 2.34, 0.481], [1.244, 2.87, 7.173], [1.136, 10.533, 14.866], [10.356, 3.801, 9.211]], "Te": [[9.7, 1.908, 14.563], [11.96, 5.189, 12.972], [7.796, 14.778, 9.365], [6.732, 13.349, 7.204], [8.758, 9.634, 6.448], [11.9, 0.012, 8.691], [8.667, 2.477, 3.05], [13.776, 1.835, 14.165], [3.628, 2.869, 13.032], [7.79, 5.453, 13.179], [13.677, 10.4, 7.146], [10.198, 11.035, 10.09], [13.719, 1.465, 4.085], [6.006, 4.575, 9.563], [9.991, 0.618, 6.856], [0.048, 0.035, 10.72], [8.175, 5.619, 5.889], [11.816, 11.086, 12.307], [0.496, 14.061, 4.687], [5.557, 8.873, 7.358], [7.383, 0.101, 3.728], [11.287, 0.386, 4.275], [5.262, 4.854, 3.327], [0.81, 4.436, 12.541], [4.182, 14.308, 7.29], [11.735, 2.112, 10.642], [4.419, 8.074, 4.92], [6.019, 1.14, 12.872], [4.138, 13.577, 14.877], [12.865, 14.355, 12.975], [10.038, 5.525, 1.935], [2.209, 14.027, 12.859], [7.505, 3.514, 7.496], [6.52, 3.261, 1.476], [9.074, 1.794, 11.877], [2.387, 5.742, 10.583], [4.851, 7.107, 12.646], [12.669, 4.857, 2.338]]}}, "structure_relaxed_by_dft": {"cubic_cell_side_angstrom": 14.919, "positions_angstrom": {"Ge": [[9.075, 7.238, 7.785], [1.913, 9.402, 1.857], [4.845, 9.845, 12.352], [0.097, 4.669, 6.1], [8.238, 10.867, 11.797], [10.137, 12.113, 14.38], [9.934, 4.466, 14.365], [0.63, 12.083, 7.924], [6.498, 8.649, 3.502], [5.37, 0.589, 10.26], [2.403, 2.792, 5.162], [9.46, 7.129, 11.565], [11.679, 11.275, 3.956], [1.101, 0.663, 14.546], [12.125, 5.284, 8.236], [0.534, 6.582, 9.146], [2.355, 9.503, 9.673], [2.101, 12.394, 1.022], [5.284, 8.21, 0.188], [13.275, 9.094, 2.394], [13.342, 6.114, 0.166], [8.263, 11.781, 2.39]], "Se": [[12.664, 12.498, 5.803], [14.386, 12.131, 10.013], [3.937, 7.782, 9.15], [3.456, 7.604, 1.64], [7.043, 7.33, 1.542], [7.72, 7.151, 9.708], [2.641, 10.527, 11.79], [4.729, 3.268, 5.359], [0.751, 14.399, 7.292], [0.44, 14.08, 1.386], [11.239, 13.877, 0.528], [8.476, 8.915, 13.032], [4.293, 2.472, 9.279], [0.054, 8.789, 9.88], [9.571, 12.321, 4.319], [6.14, 10.952, 3.095], [0.84, 6.808, 6.812], [8.199, 12.808, 13.238], [1.131, 4.445, 3.947], [2.569, 0.596, 4.182], [8.745, 8.401, 4.262], [11.441, 7.538, 8.202], [6.14, 10.944, 10.672], [13.17, 11.445, 2.089], [0.784, 6.168, 14.716], [9.5, 10.362, 0.992], [5.242, 10.525, 14.629], [11.947, 8.927, 4.375], [12.376, 8.28, 0.364], [3.758, 13.862, 9.619], [2.756, 10.996, 7.88], [2.622, 11.298, 3.099], [13.899, 4.921, 9.737], [7.41, 13.827, 1.496], [12.647, 4.426, 6.059], [0.364, 8.002, 3.008], [2.74, 2.261, 0.401], [1.232, 2.92, 7.244], [1.018, 10.499, 14.893], [10.398, 4.039, 9.312]], "Te": [[9.722, 1.841, 14.24], [12.065, 5.238, 13.026], [7.78, 14.748, 9.408], [6.839, 13.043, 7.355], [8.738, 9.559, 6.531], [12.289, 0.444, 8.461], [8.549, 2.34, 3.039], [13.801, 1.795, 13.82], [3.56, 2.939, 13.022], [7.912, 5.583, 13.268], [14.335, 10.595, 6.242], [10.304, 11.391, 10.278], [13.74, 1.528, 4.014], [5.933, 4.426, 9.531], [10.085, 1.01, 6.682], [14.539, 14.605, 10.684], [8.199, 5.565, 5.948], [11.807, 11.039, 12.561], [0.454, 14.126, 4.736], [5.572, 8.822, 7.363], [7.217, 0.019, 3.807], [11.307, 0.433, 4.243], [5.271, 4.815, 3.406], [0.876, 4.555, 12.705], [4.376, 14.167, 7.136], [11.535, 2.105, 10.57], [4.387, 8.017, 4.939], [5.862, 1.103, 12.8], [4.073, 13.54, 14.675], [12.752, 14.166, 13.14], [10.131, 5.273, 1.957], [2.124, 14.027, 12.723], [7.582, 3.414, 7.525], [6.45, 3.205, 1.479], [8.666, 1.987, 11.719], [2.448, 5.718, 10.684], [4.978, 7.249, 12.728], [12.798, 4.731, 2.314]]}}, "run_times": ["melt and quench on a learned NEP in LAMMPS, and an anneal on PET-MAD-S 1.6, 6 runs (100 atoms): 966 to 1,017 s each on 4 vCPUs (AMD EPYC).", "r²SCAN+rVV10 relaxation in VASP, 6 runs (100 atoms): 871 to 1,940 s each on 16 vCPUs (AMD EPYC, Intel Xeon).", "r²SCAN response to a field in VASP, 3 runs (100 atoms): 2,107 to 3,896 s each on 16 vCPUs (AMD EPYC).", "r²SCAN+rVV10 force constants in VASP, 3 runs (100 atoms): 523 to 1,070 s each on 16 vCPUs (AMD EPYC).", "r²SCAN+rVV10 elastic constants in VASP, 6 runs (100 atoms): 770 to 1,974 s each on 16 vCPUs (AMD EPYC, Intel Xeon).", "HSE06 levels in VASP, 4 runs (100 atoms): 160 to 457 s each on 16 vCPUs (AMD EPYC, Intel Xeon).", "r²SCAN optical spectrum in VASP, 4 runs (100 atoms): 607 to 974 s each on 16 vCPUs (AMD EPYC, Intel Xeon).", "r²SCAN response to a field in VASP, with no result: 5,461 s on 16 vCPUs (AMD EPYC)."]}